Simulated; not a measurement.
{"material": "Rh(111) on Ta₃N₅(011) (pseudobrookite structure)", "family": "metal films on covalent crystals", "design": {"metal": "Rh(111)", "substrate": "Ta3N5(011)"}, "interface": "Rh(111) on Ta₃N₅(011) (pseudobrookite structure)", "metal_structure": "fcc", "model": "A clean film on a clean face, at 0 K. It is strained to a common cell with at least six of its atoms to a layer, and never to a smaller one or a multiple of that, even where the two lattices match, so it usually meets the face at many different sites. The work of adhesion is the work to part them, or twice the metal's surface energy if that is less. The contact angle follows from it by the Young–Dupré equation.", "method": "r²SCAN+rVV10 with PAW at 450 eV, in the DFT code. The learned potential PET-MAD searched for the face's reconstruction and the film's placing, and DFT relaxed the lowest that it found, with the ceramic's lower half held and the film's outer layers rigid. There is no dipole correction. Each material's crystal and surface energy, and an insulator's band edges, were calculated once beforehand, and aren't among this design's timed runs.", "check_against_measurements": {"summary": "This method failed its check. The work of adhesion was compared with published wetting, mostly read at second hand. Nearly all is of liquid drops, whose works were divided by 0.78, the median ratio of the liquids' measured tensions to the calculated surface energies. On 27 pairs, changes were 0.65 J/m² off, where 0.45 was allowed and predicting none gives 0.61, and the values were 0.7 J/m² too high on average, perhaps because the measured faces were oxidised. Changes of metal on one crystal were 0.44 off, against 0.70, and changes of crystal 0.92, against 0.36. The angle was not scored, and the height and the barrier are unchecked. Only six of the listed crystals were compared, and no film of Sb, Bi or a compound.", "properties": {}}, "warnings": ["A barrier below about 1 eV may be no barrier at all, since r²SCAN's Fermi level stops near its own conduction edge, which lies up to 0.8 eV below HSE06's."], "work_of_adhesion_J_per_m2": 2.1, "work_to_part_J_per_m2": 2.1, "work_to_part_before_sides_relax_J_per_m2": 2.82, "work_to_part_by_PET_MAD_J_per_m2": 1.53, "given_back_as_sides_relax_J_per_m2": {"film": 0.18, "ceramic": 0.54}, "contact_angle_degrees": 102, "metal_surface_energy_J_per_m2": 2.67, "ceramic_surface_energy_mean_of_both_faces_J_per_m2": 1.81, "first_layer_above_highest_ceramic_atom_angstrom": 1.31, "first_layer_to_nearest_ceramic_atom": {"Rh–N": {"least_angstrom": 1.98, "mean_angstrom": 2.54, "film_atoms": 18, "film_atoms_near_the_least": 10, "near_means_within_angstrom": 0.35}, "Rh–Ta": {"least_angstrom": 2.49, "mean_angstrom": 3.09, "film_atoms": 18, "film_atoms_near_the_least": 7, "near_means_within_angstrom": 0.35}}, "in_the_top_angstrom_of_a_cell_of_the_bare_face": "2 N and 1 Ta", "area_angstrom2": 112.2, "film_principal_strains": [0.042, -0.0372], "angle_as_laid_between_film_shortest_in_plane_bond_and_face_shortest_repeat_degrees": 0.0, "k_mesh": [3, 2, 1], "electron_barrier_with_HSE06_edges_eV": 0.44, "ceramic_HSE06_gap_on_its_mesh_eV": 2.29, "barrier_range_over_the_middle_atoms_eV": 0.81, "barrier_definition": "The bulk's HSE06 conduction edge, lined up on the electrostatic potential at the slab's middle atoms, less the slab's r²SCAN+rVV10 Fermi level. The range is the span of those atoms' line-ups. That span is between single sites of a thin, relaxed slab, and isn't the mean's error. In 173 test designs the innermost atoms alone moved the mean by at most about 0.25 eV.", "bulk_HSE06_and_r2SCAN_edges_seconds_on_16_CPUs": 50, "crystals": ["Ta₃N₅ is indexed in Cmcm, with a = 3.869 Å, b = 10.242 Å, c = 10.269 Å, as DFT relaxed it. It started from the Crystallography Open Database's entry 1005006, which PET-MAD relaxed first."], "structure_relaxed_by_PET_MAD": {"cell_angstrom": [[7.737, 0.0, 0.0], [0.0, 14.504, 0.0], [0.0, 0.0, 30.158]], "elements": ["N", "N", "Ta", "Ta", "N", "N", "N", "N", "Ta", "Ta", "N", "N", "Ta", "Ta", "N", "N", "N", "N", "Ta", "Ta", "N", "N", "Ta", "Ta", "N", "N", "N", "N", "Ta", "Ta", "N", "N", "N", "N", "Ta", "Ta", "N", "N", "N", "N", "Ta", "Ta", "N", "N", "Ta", "Ta", "N", "N", "N", "N", "Ta", "Ta", "N", "N", "Ta", "Ta", "N", "N", "N", "N", "Ta", "Ta", "N", "N", "N", "N", "Ta", "Ta", "N", "N", "N", "N", "Ta", "Ta", "N", "N", "Ta", "Ta", "N", "N", "N", "N", "Ta", "Ta", "N", "N", "Ta", "Ta", "N", "N", "N", "N", "Ta", "Ta", "N", "N", "Rh", "Rh", "Rh", "Rh", "Rh", "Rh", "Rh", "Rh", "Rh", "Rh", "Rh", "Rh", "Rh", "Rh", "Rh", "Rh", "Rh", "Rh", "Rh", "Rh", "Rh", "Rh", "Rh", "Rh", "Rh", "Rh", "Rh", "Rh", "Rh", "Rh", "Rh", "Rh", "Rh", "Rh", "Rh", "Rh", "Rh", "Rh", "Rh", "Rh", "Rh", "Rh", "Rh", "Rh", "Rh", "Rh", "Rh", "Rh", "Rh", "Rh", "Rh", "Rh", "Rh", "Rh", "Rh", "Rh", "Rh", "Rh", "Rh", "Rh", "Rh", "Rh", "Rh", "Rh", "Rh", "Rh", "Rh", "Rh", "Rh", "Rh", "Rh", "Rh"], "positions_angstrom": [[3.867, 0.486, 5.5], [7.736, 0.486, 5.5], [1.933, 0.305, 6.056], [5.802, 0.305, 6.056], [7.736, 6.814, 6.424], [3.868, 6.814, 6.424], [1.934, 9.302, 6.699], [5.802, 9.302, 6.699], [7.737, 8.591, 7.091], [3.868, 8.591, 7.091], [1.933, 13.097, 6.981], [5.802, 13.097, 6.981], [1.934, 11.202, 7.47], [5.802, 11.202, 7.47], [7.736, 3.656, 7.608], [3.868, 3.656, 7.608], [7.737, 10.793, 7.864], [3.868, 10.793, 7.864], [1.933, 3.276, 8.118], [5.802, 3.276, 8.118], [1.933, 1.162, 7.839], [5.802, 1.162, 7.839], [7.736, 5.824, 8.02], [3.868, 5.824, 8.02], [1.934, 5.338, 8.497], [5.802, 5.338, 8.497], [7.737, 7.782, 8.84], [3.868, 7.782, 8.84], [1.934, 14.047, 8.973], [5.802, 14.047, 8.973], [1.934, 11.832, 9.39], [5.802, 11.832, 9.39], [7.737, 13.71, 9.492], [3.868, 13.71, 9.492], [7.737, 11.438, 9.862], [3.868, 11.438, 9.862], [1.933, 3.105, 10.029], [5.802, 3.105, 10.029], [7.737, 5.566, 10.435], [3.868, 5.566, 10.435], [1.934, 5.056, 10.703], [5.803, 5.056, 10.703], [0.0, 9.701, 10.712], [3.869, 9.701, 10.712], [0.0, 7.664, 10.85], [3.869, 7.664, 10.85], [1.934, 0.124, 11.139], [5.803, 0.124, 11.139], [1.934, 7.185, 11.331], [5.803, 7.185, 11.331], [-0.0, 14.167, 11.674], [3.868, 14.162, 11.658], [0.01, 12.148, 11.808], [3.86, 12.131, 11.8], [1.923, 2.192, 11.8], [5.812, 2.191, 11.798], [7.737, 1.722, 12.101], [3.867, 1.731, 12.112], [1.918, 4.133, 12.448], [5.822, 4.129, 12.442], [7.738, 10.41, 12.662], [3.866, 10.407, 12.664], [7.744, 8.185, 12.922], [3.865, 8.187, 12.952], [1.929, 10.102, 13.2], [5.803, 10.114, 13.181], [1.931, 7.869, 13.42], [5.807, 7.877, 13.387], [7.734, 14.073, 13.782], [3.88, 14.029, 13.685], [1.91, 1.937, 14.034], [5.827, 1.94, 14.03], [7.734, 1.518, 14.568], [3.87, 1.527, 14.438], [2.006, 6.094, 14.361], [5.78, 6.101, 14.315], [1.931, 4.006, 14.376], [5.807, 4.013, 14.372], [7.734, 11.153, 14.706], [3.865, 11.044, 14.768], [7.738, 3.642, 14.914], [3.873, 3.63, 14.872], [1.933, 10.605, 15.259], [5.8, 10.616, 15.25], [1.824, 8.582, 15.368], [5.983, 8.602, 15.326], [7.736, 13.137, 15.491], [3.865, 13.199, 15.44], [1.954, 12.614, 15.904], [5.775, 12.609, 15.919], [7.722, 0.584, 16.303], [3.858, 0.597, 16.095], [1.991, 6.831, 16.171], [5.894, 6.854, 16.113], [7.768, 6.292, 16.864], [3.957, 6.834, 16.69], [8.992, 5.276, 18.148], [7.701, 17.453, 18.118], [8.941, 10.267, 17.995], [7.677, 7.906, 18.095], [6.433, 5.282, 18.143], [5.119, 17.502, 18.148], [8.964, 15.116, 18.04], [7.687, 12.612, 18.225], [6.394, 10.232, 18.017], [5.03, 7.972, 18.242], [11.579, 5.305, 18.054], [10.284, 17.494, 18.152], [6.423, 15.138, 18.031], [5.162, 12.616, 17.948], [11.546, 10.305, 18.045], [10.26, 8.08, 18.314], [11.562, 15.098, 18.07], [10.223, 12.621, 17.95], [10.271, 6.253, 20.316], [8.987, 18.318, 20.332], [10.256, 11.12, 20.261], [8.95, 8.69, 20.357], [7.69, 6.254, 20.355], [6.388, 18.314, 20.334], [10.27, 15.871, 20.262], [8.984, 13.514, 20.296], [7.678, 11.071, 20.347], [6.382, 8.671, 20.319], [5.11, 6.239, 20.325], [11.556, 18.35, 20.31], [7.688, 15.924, 20.298], [6.386, 13.517, 20.298], [5.107, 11.12, 20.267], [11.551, 8.727, 20.434], [5.106, 15.874, 20.259], [11.555, 13.477, 20.203], [11.553, 7.1, 22.471], [10.263, 4.682, 22.471], [11.553, 11.934, 22.471], [10.263, 9.517, 22.471], [8.974, 7.1, 22.471], [7.684, 4.682, 22.471], [11.553, 16.769, 22.471], [10.263, 14.352, 22.471], [8.974, 11.934, 22.471], [7.684, 9.517, 22.471], [6.395, 7.1, 22.471], [5.105, 4.682, 22.471], [8.974, 16.769, 22.471], [7.684, 14.352, 22.471], [6.395, 11.934, 22.471], [5.105, 9.517, 22.471], [6.395, 16.769, 22.471], [5.105, 14.352, 22.471], [8.974, 5.488, 24.658], [7.684, 17.575, 24.658], [8.974, 10.323, 24.658], [7.684, 7.906, 24.658], [6.395, 5.488, 24.658], [5.105, 17.575, 24.658], [8.974, 15.157, 24.658], [7.684, 12.74, 24.658], [6.395, 10.323, 24.658], [5.105, 7.906, 24.658], [11.553, 5.488, 24.658], [10.263, 17.575, 24.658], [6.395, 15.157, 24.658], [5.105, 12.74, 24.658], [11.553, 10.323, 24.658], [10.263, 7.906, 24.658], [11.553, 15.157, 24.658], [10.263, 12.74, 24.658]]}, "structure_relaxed_by_DFT": {"cell_angstrom": [[7.737, 0.0, 0.0], [0.0, 14.504, 0.0], [0.0, 0.0, 30.158]], "elements": ["N", "N", "Ta", "Ta", "N", "N", "N", "N", "Ta", "Ta", "N", "N", "Ta", "Ta", "N", "N", "N", "N", "Ta", "Ta", "N", "N", "Ta", "Ta", "N", "N", "N", "N", "Ta", "Ta", "N", "N", "N", "N", "Ta", "Ta", "N", "N", "N", "N", "Ta", "Ta", "N", "N", "Ta", "Ta", "N", "N", "N", "N", "Ta", "Ta", "N", "N", "Ta", "Ta", "N", "N", "N", "N", "Ta", "Ta", "N", "N", "N", "N", "Ta", "Ta", "N", "N", "N", "N", "Ta", "Ta", "N", "N", "Ta", "Ta", "N", "N", "N", "N", "Ta", "Ta", "N", "N", "Ta", "Ta", "N", "N", "N", "N", "Ta", "Ta", "N", "N", "Rh", "Rh", "Rh", "Rh", "Rh", "Rh", "Rh", "Rh", "Rh", "Rh", "Rh", "Rh", "Rh", "Rh", "Rh", "Rh", "Rh", "Rh", "Rh", "Rh", "Rh", "Rh", "Rh", "Rh", "Rh", "Rh", "Rh", "Rh", "Rh", "Rh", "Rh", "Rh", "Rh", "Rh", "Rh", "Rh", "Rh", "Rh", "Rh", "Rh", "Rh", "Rh", "Rh", "Rh", "Rh", "Rh", "Rh", "Rh", "Rh", "Rh", "Rh", "Rh", "Rh", "Rh", "Rh", "Rh", "Rh", "Rh", "Rh", "Rh", "Rh", "Rh", "Rh", "Rh", "Rh", "Rh", "Rh", "Rh", "Rh", "Rh", "Rh", "Rh"], "positions_angstrom": [[3.867, 0.486, 5.5], [7.736, 0.486, 5.5], [1.933, 0.305, 6.056], [5.802, 0.305, 6.056], [7.736, 6.814, 6.424], [3.868, 6.814, 6.424], [1.934, 9.302, 6.699], [5.802, 9.302, 6.699], [7.737, 8.591, 7.091], [3.868, 8.591, 7.091], [1.933, 13.097, 6.981], [5.802, 13.097, 6.981], [1.934, 11.202, 7.47], [5.802, 11.202, 7.47], [7.736, 3.656, 7.608], [3.868, 3.656, 7.608], [7.737, 10.793, 7.864], [3.868, 10.793, 7.864], [1.933, 3.276, 8.118], [5.802, 3.276, 8.118], [1.933, 1.162, 7.839], [5.802, 1.162, 7.839], [7.736, 5.824, 8.02], [3.868, 5.824, 8.02], [1.934, 5.338, 8.497], [5.802, 5.338, 8.497], [7.737, 7.782, 8.84], [3.868, 7.782, 8.84], [1.934, 14.047, 8.973], [5.802, 14.047, 8.973], [1.934, 11.832, 9.39], [5.802, 11.832, 9.39], [7.737, 13.71, 9.492], [3.868, 13.71, 9.492], [7.737, 11.438, 9.862], [3.868, 11.438, 9.862], [1.933, 3.105, 10.029], [5.802, 3.105, 10.029], [7.737, 5.566, 10.435], [3.868, 5.566, 10.435], [1.934, 5.056, 10.703], [5.803, 5.056, 10.703], [0.0, 9.701, 10.712], [3.869, 9.701, 10.712], [0.0, 7.664, 10.85], [3.869, 7.664, 10.85], [1.934, 0.124, 11.139], [5.803, 0.124, 11.139], [1.934, 7.185, 11.331], [5.803, 7.185, 11.331], [-0.001, 14.144, 11.689], [3.868, 14.14, 11.668], [-0.002, 12.14, 11.801], [3.865, 12.126, 11.794], [1.922, 2.184, 11.788], [5.812, 2.185, 11.788], [7.736, 1.711, 12.098], [3.867, 1.723, 12.101], [1.914, 4.14, 12.423], [5.82, 4.139, 12.422], [7.733, 10.402, 12.673], [3.863, 10.395, 12.679], [7.735, 8.178, 12.92], [3.865, 8.181, 12.942], [1.925, 10.065, 13.196], [5.802, 10.066, 13.193], [1.928, 7.864, 13.396], [5.804, 7.866, 13.392], [7.734, 14.067, 13.776], [3.868, 14.026, 13.691], [1.907, 1.927, 13.987], [5.822, 1.928, 13.987], [7.731, 1.521, 14.529], [3.864, 1.52, 14.401], [1.967, 6.081, 14.334], [5.761, 6.082, 14.327], [1.928, 4.033, 14.336], [5.802, 4.035, 14.336], [7.729, 11.15, 14.704], [3.861, 11.034, 14.756], [7.733, 3.625, 14.869], [3.865, 3.611, 14.82], [1.916, 10.613, 15.294], [5.805, 10.615, 15.292], [1.803, 8.585, 15.336], [5.922, 8.588, 15.334], [7.729, 13.168, 15.512], [3.86, 13.229, 15.461], [1.948, 12.625, 15.904], [5.771, 12.623, 15.91], [7.716, 0.626, 16.288], [3.857, 0.623, 16.086], [1.9, 6.858, 16.139], [5.82, 6.861, 16.131], [7.725, 6.238, 16.785], [3.865, 6.756, 16.68], [8.962, 5.254, 18.152], [7.703, 17.436, 18.128], [8.987, 10.213, 17.988], [7.707, 7.806, 18.086], [6.444, 5.254, 18.148], [5.109, 17.463, 18.142], [8.975, 15.079, 18.0], [7.705, 12.601, 18.213], [6.42, 10.21, 17.997], [5.087, 7.899, 18.282], [11.569, 5.338, 18.095], [10.294, 17.464, 18.144], [6.436, 15.085, 18.0], [5.177, 12.588, 17.931], [11.571, 10.239, 18.067], [10.314, 7.923, 18.29], [11.573, 15.045, 18.069], [10.237, 12.59, 17.932], [10.282, 6.216, 20.338], [9.0, 18.284, 20.321], [10.276, 11.078, 20.245], [8.992, 8.654, 20.316], [7.701, 6.237, 20.358], [6.401, 18.283, 20.322], [10.284, 15.855, 20.248], [8.995, 13.476, 20.289], [7.701, 11.034, 20.319], [6.411, 8.652, 20.311], [5.121, 6.214, 20.338], [11.57, 18.314, 20.308], [7.703, 15.878, 20.301], [6.409, 13.48, 20.29], [5.127, 11.079, 20.246], [11.571, 8.702, 20.43], [5.12, 15.855, 20.249], [11.572, 13.448, 20.209], [11.569, 7.077, 22.453], [10.28, 4.66, 22.453], [11.569, 11.911, 22.453], [10.28, 9.494, 22.453], [8.99, 7.077, 22.453], [7.701, 4.66, 22.453], [11.569, 16.746, 22.453], [10.28, 14.329, 22.453], [8.99, 11.911, 22.453], [7.701, 9.494, 22.453], [6.411, 7.077, 22.453], [5.122, 4.66, 22.453], [8.99, 16.746, 22.453], [7.701, 14.329, 22.453], [6.411, 11.911, 22.453], [5.122, 9.494, 22.453], [6.411, 16.746, 22.453], [5.122, 14.329, 22.453], [8.99, 5.465, 24.64], [7.701, 17.552, 24.64], [8.99, 10.3, 24.64], [7.701, 7.883, 24.64], [6.411, 5.465, 24.64], [5.122, 17.552, 24.64], [8.99, 15.134, 24.64], [7.701, 12.717, 24.64], [6.411, 10.3, 24.64], [5.122, 7.883, 24.64], [11.569, 5.465, 24.64], [10.28, 17.552, 24.64], [6.411, 15.134, 24.64], [5.122, 12.717, 24.64], [11.569, 10.3, 24.64], [10.28, 7.883, 24.64], [11.569, 15.134, 24.64], [10.28, 12.717, 24.64]]}, "run_times": ["search of a film's placings with PET-MAD (168 atoms): 188 s on 16 vCPUs (Intel Xeon).", "r²SCAN+rVV10 relaxation of a slab, 5 runs (72 to 168 atoms): 42 to 1,109 s each on 16 vCPUs (Intel Xeon).", "r²SCAN+rVV10 levels of a slab (168 atoms): 289 s on 16 vCPUs (Intel Xeon)."]}